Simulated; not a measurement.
{"formula": "KScGe2Cl8", "space_group": "P-1", "property": "band gap", "method": {"name": "HSE06, without phonons or spin–orbit coupling, but for the values that name the coupling", "program": "dft"}, "notes": ["Coordinates of k are in the reciprocal axes of the conventional cell."], "caution": "The crystal's structure or ground state is in some doubt; see the notes after the results.", "structure": {"cell": {"a": 5.882, "b": 7.012, "c": 8.001, "alpha": 91.07, "beta": 102.75, "gamma": 96.29}, "sites": [["K", "1a", 0, 0, 0], ["Sc", "1b", 0, 0, 0.5], ["Ge", "2i", 0.4732, 0.6164, 0.2611], ["Cl", "2i", 0.147, 0.7136, 0.379], ["Cl", "2i", 0.21, 0.2203, 0.3426], ["Cl", "2i", 0.2633, 0.6253, -0.0127], ["Cl", "2i", 0.3516, 0.0487, 0.7526]], "relaxed_in": "r²SCAN+rVV10", "starting_structure": "a calculated one from the Alexandria database"}, "values": {"band_gap_eV": 4.21, "gap_type": "indirect", "valence_top_at": "zone-boundary point k = (0.5, 0, −0.5)", "conduction_bottom_at": "zone-boundary point k = (−0.5, 0.5, 0.5)", "least_direct_gap_eV": 4.37, "least_direct_gap_at": "zone-boundary point k = (0, 0.5, 0)", "band_gap_with_spin_orbit_eV": 4.2}, "ground_state": {"method": "r²SCAN+rVV10", "program": "dft", "energy_above_hull_meV_per_atom": 48, "band_gap_eV": 3.42, "magnetic_order": "none"}, "notes_on_the_results": {"notes": ["The gap with spin–orbit coupling is HSE06's, less the 0.01 eV that the coupling takes from the gap in r²SCAN on this structure.", "The remaining notes are on the crystal's structure and ground state.", "The crystal's relaxation moved far from the starting structure."], "on_the_method": {"known_error": "In our tests on ten ionic halides to which it gave 4 to 6 eV, HSE06 was 1.1 to 2.6 eV narrower than the measured band gap."}}, "run_times": {"this_property": ["HSE06 single point with band energies (12 atoms, 24 k-points, bands at 4 k-points): 19 s on 16 vCPUs (Intel Xeon).", "r²SCAN single point (12 atoms, 36 k-points): 14 s on 4 vCPUs (Intel Xeon).", "r²SCAN single point (12 atoms, 144 k-points): 14 s on 16 vCPUs (Intel Xeon).", "r²SCAN single point with band energies, 2 runs (12 atoms, 36 k-points): 10 s (bands at 45 k-points) and 23 s (bands at 128 k-points) on 16 vCPUs (Intel Xeon).", "r²SCAN+SOC single point with band energies (12 atoms, 36 k-points, with a search for the band edges over many further k-points): 15 s on 16 vCPUs (Intel Xeon).", "Together these used 23 vCPU-minutes.", "Of these, the runs added for a study of the band edges with spin–orbit coupling (methods run: r²SCAN, r²SCAN+SOC) used 17 vCPU-minutes.", "A calculation may also rest on runs that weren't added for it."]}}